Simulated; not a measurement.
{"material": "GdB₂ on BP(001)", "family": "metallic compounds on III–V and II–VI semiconductors", "design": {"semiconductor": "BP", "face": "(001)", "contact": "GdB2"}, "name": "GdB₂ on BP(001)", "semiconductor": "BP", "semiconductor_face": "(001)", "contact": "GdB2", "contact_structure": "relaxed from COD 1510702", "contact_space_group": "P6/mmm", "spin": "none, so any magnetic order is left out", "terminating_element": null, "segregated_element": null, "method": "Periodic cells of alternating semiconductor and contact, each with two interfaces and its own orientation of the contact, which takes the strain. The learned potential PET-MAD chose each cell's endings and arrangement. Our DFT code then relaxed all but the semiconductor's middle in r²SCAN (PAW, 480 eV). A barrier joins r²SCAN's Fermi level to the bulk's HSE06 band edges through the electrostatic potential in that middle, with spin–orbit coupling in the valence edge. It and the interface energy are means of the cell's two interfaces. The interface energy is against the bulk semiconductor and the strained contact, whose strain energy is the learned potential's, at the chemical potentials given, which are in the middle of any range that is left free, and against the pure element for any added atoms. That with no reservoir has each cell at the potentials that favour it least, of those that the two crystals allow. A relaxation has settled once its forces are under 0.12 eV/Å and the next step promises under 0.03 eV, or once they are under 0.35 eV/Å and two steps have gained under 0.03 eV.", "check_against_measurements": {"summary": "This method failed its comparison with measurements on such contacts. Against 47 published barriers of cleanly laid contacts on III–V crystals, nearly all pure metals and two on an antimony-covered face, it was 0.30 eV off (root mean square), and 0.19 eV too low on average. The difference between two contacts on one crystal was 0.22 eV off, which is worse than the 0.17 eV of predicting none, though the difference between two semiconductors under one metal did beat that. These compounds, the ordered alloys and interface energies are unchecked. So these values are this method's, and aren't known to be a real contact's.", "properties": {}}, "known_limit": "Where our DFT code holds a lanthanide's 4f shell in the core, it uses pslibrary's PAW files with an added f projector. That projector was set by agreement with VASP, so a repeat in VASP isn't wholly independent.", "notes": ["with one cell, the barrier is that of the arrangement found, and another search could give a different one", "the 4f electrons of Gd are held in the core, as for a trivalent atom", "every interface is clean and at 0 K; the search lets the outer 3 to 4 Å of each crystal mix, which for a reactive metal can take up most or all of the contact, as that may be only 11 Å thick", "the search is short and can miss the lowest arrangement, and the barriers have no image lowering or band bending", "the k-mesh is shifted to leave out the zone's centre, so states at a band's very edge aren't sampled; a negative barrier means that the Fermi level lies in the band, and its size is rough", "VASP supplied the band edges' small steps from the k-mesh to the true extrema, and the spin–orbit shift", "the learned potential was given Y in place of Gd"], "electron_barrier_eV": 1.23, "hole_barrier_eV": 0.71, "hse06_band_gap_eV": 1.95, "interface_energy_J_per_m2": 0.96, "interface_energy_with_no_reservoir_J_per_m2": 1.29, "values_are": "means over the cells", "cells_without_a_result": 0, "barrier_standard_error_eV": 0.28, "barrier_standard_error_is": "from the difference between a cell's two interfaces", "chemical_potentials_against_the_elements_eV": {"B": -0.43, "P": -0.54, "Gd": -0.86}, "cells": [{"contact_face": "(10-11)", "contact_strains_percent": [-1.5, -3.3], "area_angstrom2": 61.6, "formula": "B95Gd20P61", "electron_barrier_eV": 1.23, "hole_barrier_eV": 0.71, "interface_energy_J_per_m2": 0.96, "rough_electron_barriers_at_the_semiconductors_upper_and_lower_faces_from_the_field_in_its_middle_eV": [0.95, 1.52], "k_mesh": [4, 4, 1], "largest_force_eV_per_angstrom": 0.052, "relaxation_settled": true, "thickest_mixed_layer_angstrom": 0.2, "contact_atoms": 61, "contact_atoms_over_3.6_angstrom_from_the_semiconductors": 33, "structure_from_the_learned_potential": {"lattice_angstrom": [[6.409, 0.0, 0.0], [0.0, 9.614, 0.0], [-1.609, 3.165, 34.68]], "species": ["B", "B", "B", "B", "Gd", "Gd", "Gd", "Gd", "B", "B", "B", "B", "B", "B", "B", "B", "B", "Gd", "Gd", "P", "B", "B", "Gd", "Gd", "P", "P", "P", "P", "P", "P", "B", "B", "B", "B", "B", "B", "P", "P", "P", "P", "P", "P", "B", "B", "B", "B", "B", "B", "P", "P", "P", "P", "P", "P", "B", "B", "B", "B", "B", "B", "P", "P", "P", "P", "P", "P", "B", "B", "B", "B", "B", "B", "P", "P", "P", "P", "P", "P", "B", "B", "B", "B", "B", "B", "P", "P", "P", "P", "P", "P", "B", "B", "B", "B", "B", "B", "P", "P", "P", "P", "P", "P", "B", "B", "B", "B", "B", "B", "P", "P", "P", "P", "P", "P", "B", "B", "B", "B", "B", "B", "P", "P", "P", "P", "P", "P", "B", "B", "B", "B", "B", "B", "P", "P", "P", "P", "P", "P", "B", "B", "B", "B", "Gd", "B", "B", "Gd", "Gd", "Gd", "B", "B", "B", "B", "B", "B", "B", "B", "Gd", "Gd", "Gd", "Gd", "B", "B", "B", "B", "B", "B", "B", "B", "Gd", "Gd", "Gd", "Gd", "B", "B", "B", "B"], "cartesian_positions_angstrom": [[0.006, 6.103, -15.339], [3.211, 6.112, -15.324], [4.81, 1.359, -15.345], [1.611, 1.359, -15.345], [0.007, 8.888, -15.132], [3.211, 8.872, -15.091], [4.809, 4.037, -14.9], [1.61, 4.037, -14.9], [1.602, 6.644, -14.615], [4.82, 6.645, -14.614], [0.006, 1.901, -14.605], [3.21, 1.894, -14.598], [1.518, 7.767, -13.27], [4.904, 7.77, -13.268], [0.005, 3.036, -13.117], [3.21, 3.012, -13.11], [0.008, 8.325, -12.735], [1.583, 0.934, -12.534], [4.842, 0.932, -12.535], [3.21, 8.342, -12.415], [4.816, 3.446, -12.376], [1.601, 3.447, -12.376], [0.001, 5.724, -12.284], [3.206, 5.641, -12.206], [4.812, 3.243, -10.451], [1.605, 3.243, -10.451], [1.587, 6.875, -10.088], [4.826, 6.875, -10.089], [4.836, 9.153, -10.071], [1.576, 9.153, -10.072], [3.208, 3.239, -9.301], [0.003, 3.245, -9.294], [3.206, 9.498, -9.008], [3.207, 6.506, -8.996], [0.002, 6.5, -8.972], [6.411, 9.5, -8.964], [3.207, 1.613, -8.066], [6.411, 1.62, -8.053], [3.208, 4.805, -8.03], [0.003, 4.802, -8.02], [3.206, 8.013, -7.773], [6.411, 8.009, -7.752], [4.806, 1.624, -6.882], [1.607, 1.624, -6.882], [1.607, 4.798, -6.859], [4.807, 4.798, -6.86], [4.804, 8.005, -6.682], [1.608, 8.005, -6.682], [1.606, 3.203, -5.708], [1.606, 6.374, -5.644], [1.604, 0.04, -5.66], [4.806, 3.204, -5.708], [4.806, 6.374, -5.644], [4.806, 0.04, -5.66], [3.205, 0.022, -4.527], [3.206, 3.204, -4.556], [3.206, 6.389, -4.517], [6.41, 0.022, -4.528], [6.411, 3.204, -4.559], [6.41, 6.39, -4.52], [3.205, 1.602, -3.399], [3.205, 4.807, -3.399], [3.205, 8.012, -3.399], [6.409, 1.602, -3.399], [6.409, 4.807, -3.399], [6.409, 8.012, -3.399], [4.807, 8.012, -2.266], [4.807, 1.602, -2.266], [4.807, 4.807, -2.266], [1.602, 8.012, -2.266], [1.602, 1.602, -2.266], [1.602, 4.807, -2.266], [4.807, 9.614, -1.133], [4.807, 3.205, -1.133], [4.807, 6.409, -1.133], [1.602, 9.614, -1.133], [1.602, 3.205, -1.133], [1.602, 6.409, -1.133], [0.0, 6.409, 0.0], [0.0, 0.0, 0.0], [0.0, 3.205, 0.0], [3.205, 6.409, 0.0], [3.205, 0.0, 0.0], [3.205, 3.205, 0.0], [0.0, 8.012, 1.133], [0.0, 1.602, 1.133], [0.0, 4.807, 1.133], [3.205, 8.012, 1.133], [3.205, 1.602, 1.133], [3.205, 4.807, 1.133], [1.602, 4.807, 2.266], [1.602, 8.012, 2.266], [1.602, 1.602, 2.266], [4.807, 4.807, 2.266], [4.807, 8.012, 2.266], [4.807, 1.602, 2.266], [1.602, 6.409, 3.399], [1.602, 0.0, 3.399], [1.602, 3.205, 3.399], [4.807, 6.409, 3.399], [4.807, 0.0, 3.399], [4.807, 3.205, 3.399], [3.21, 3.213, 4.53], [3.216, 6.407, 4.531], [3.214, -0.006, 4.543], [-0.005, 3.213, 4.53], [-0.012, 6.407, 4.531], [-0.01, -0.007, 4.543], [3.217, 4.814, 5.673], [3.22, 7.988, 5.681], [3.216, 1.615, 5.656], [-0.015, 4.815, 5.672], [-0.018, 7.989, 5.682], [-0.014, 1.615, 5.656], [1.601, 1.608, 6.749], [1.601, 4.826, 6.77], [1.601, 7.977, 6.773], [4.806, 1.635, 6.817], [4.806, 4.8, 6.85], [4.805, 7.989, 6.869], [1.6, 9.592, 7.826], [1.6, 3.226, 7.851], [4.805, 0.046, 7.935], [1.6, 6.393, 7.957], [4.805, 3.217, 8.031], [4.805, 6.345, 8.058], [3.153, 0.033, 8.984], [0.048, 0.033, 8.984], [0.08, 3.205, 9.076], [3.12, 3.203, 9.078], [3.163, 6.376, 9.167], [0.038, 6.377, 9.168], [0.379, 1.59, 10.133], [2.819, 1.588, 10.134], [3.188, 8.079, 10.151], [0.013, 8.079, 10.152], [0.451, 4.707, 10.36], [2.75, 4.706, 10.362], [4.804, 8.365, 11.179], [1.6, 8.308, 11.212], [0.034, 4.369, 12.341], [3.168, 4.367, 12.342], [4.801, 1.899, 12.412], [4.806, 9.004, 12.677], [1.602, 9.009, 12.689], [1.597, 1.949, 12.666], [3.208, 6.854, 12.706], [6.399, 6.855, 12.707], [4.804, 4.703, 13.006], [1.599, 4.76, 13.172], [6.406, 9.529, 13.381], [3.203, 9.53, 13.381], [1.6, 5.882, 14.696], [4.804, 5.899, 14.693], [3.216, 1.099, 14.711], [6.395, 1.099, 14.711], [4.804, 8.556, 15.176], [1.6, 8.554, 15.183], [6.388, 3.752, 14.955], [3.219, 3.751, 14.954], [3.205, 6.42, 15.434], [6.403, 6.42, 15.434], [4.804, 1.658, 15.442], [1.599, 1.679, 15.439], [3.205, 7.571, 17.058], [6.406, 7.571, 17.058], [4.806, 2.826, 16.936], [1.601, 2.831, 16.938], [6.41, 0.661, 17.396], [3.201, 0.661, 17.396], [1.601, 5.471, 17.377], [4.805, 5.468, 17.378], [4.805, 8.113, 17.817], [1.6, 8.117, 17.821], [6.415, 3.374, 17.697], [3.195, 3.374, 17.697]]}, "structure_relaxed_in_r2scan": {"lattice_angstrom": [[6.409, 0.0, 0.0], [0.0, 9.614, 0.0], [-1.605, 3.002, 34.786]], "species": ["B", "B", "B", "B", "Gd", "Gd", "Gd", "Gd", "B", "B", "B", "B", "B", "B", "B", "B", "B", "Gd", "Gd", "P", "B", "B", "Gd", "Gd", "P", "P", "P", "P", "P", "P", "B", "B", "B", "B", "B", "B", "P", "P", "P", "P", "P", "P", "B", "B", "B", "B", "B", "B", "P", "P", "P", "P", "P", "P", "B", "B", "B", "B", "B", "B", "P", "P", "P", "P", "P", "P", "B", "B", "B", "B", "B", "B", "P", "P", "P", "P", "P", "P", "B", "B", "B", "B", "B", "B", "P", "P", "P", "P", "P", "P", "B", "B", "B", "B", "B", "B", "P", "P", "P", "P", "P", "P", "B", "B", "B", "B", "B", "B", "P", "P", "P", "P", "P", "P", "B", "B", "B", "B", "B", "B", "P", "P", "P", "P", "P", "P", "B", "B", "B", "B", "B", "B", "P", "P", "P", "P", "P", "P", "B", "B", "B", "B", "Gd", "B", "B", "Gd", "Gd", "Gd", "B", "B", "B", "B", "B", "B", "B", "B", "Gd", "Gd", "Gd", "Gd", "B", "B", "B", "B", "B", "B", "B", "B", "Gd", "Gd", "Gd", "Gd", "B", "B", "B", "B"], "cartesian_positions_angstrom": [[0.003, 6.22, -15.394], [3.208, 6.226, -15.391], [4.804, 1.462, -15.36], [1.611, 1.462, -15.36], [0.003, 9.005, -15.163], [3.208, 8.966, -15.103], [4.804, 4.116, -14.918], [1.611, 4.116, -14.918], [1.593, 6.75, -14.651], [4.822, 6.75, -14.651], [0.003, 1.98, -14.611], [3.208, 1.973, -14.606], [1.53, 7.828, -13.276], [4.886, 7.828, -13.276], [0.003, 3.116, -13.145], [3.208, 3.054, -13.121], [0.003, 8.336, -12.735], [1.568, 0.987, -12.511], [4.848, 0.987, -12.511], [3.208, 8.392, -12.396], [4.815, 3.509, -12.37], [1.599, 3.51, -12.37], [0.002, 5.758, -12.309], [3.207, 5.7, -12.243], [4.811, 3.146, -10.432], [1.601, 3.146, -10.432], [1.593, 6.863, -10.093], [4.818, 6.863, -10.093], [4.836, 9.147, -10.076], [1.575, 9.147, -10.076], [3.206, 3.208, -9.284], [0.001, 3.214, -9.277], [3.205, 9.495, -9.014], [3.206, 6.492, -9.004], [0.001, 6.493, -8.99], [6.41, 9.492, -8.966], [3.206, 1.592, -8.05], [6.41, 1.598, -8.036], [3.206, 4.793, -8.036], [0.001, 4.794, -8.03], [3.205, 8.001, -7.781], [6.41, 7.996, -7.758], [4.806, 1.605, -6.873], [1.605, 1.605, -6.873], [1.604, 4.793, -6.866], [4.807, 4.793, -6.866], [4.804, 7.997, -6.685], [1.606, 7.997, -6.685], [1.605, 3.198, -5.715], [1.605, 6.367, -5.648], [1.604, 0.028, -5.657], [4.805, 3.198, -5.715], [4.805, 6.367, -5.648], [4.806, 0.028, -5.657], [3.205, 0.019, -4.524], [3.205, 3.203, -4.557], [3.205, 6.386, -4.518], [6.41, 0.018, -4.525], [6.41, 3.203, -4.56], [6.41, 6.387, -4.521], [3.205, 1.602, -3.399], [3.205, 4.807, -3.399], [3.205, 8.012, -3.399], [6.409, 1.602, -3.399], [6.409, 4.807, -3.399], [6.409, 8.012, -3.399], [4.807, 8.012, -2.266], [4.807, 1.602, -2.266], [4.807, 4.807, -2.266], [1.602, 8.012, -2.266], [1.602, 1.602, -2.266], [1.602, 4.807, -2.266], [4.807, 9.614, -1.133], [4.807, 3.205, -1.133], [4.807, 6.409, -1.133], [1.602, 9.614, -1.133], [1.602, 3.205, -1.133], [1.602, 6.409, -1.133], [0.0, 6.409, 0.0], [0.0, 0.0, 0.0], [0.0, 3.205, 0.0], [3.205, 6.409, 0.0], [3.205, 0.0, 0.0], [3.205, 3.205, 0.0], [0.0, 8.012, 1.133], [0.0, 1.602, 1.133], [0.0, 4.807, 1.133], [3.205, 8.012, 1.133], [3.205, 1.602, 1.133], [3.205, 4.807, 1.133], [1.602, 4.807, 2.266], [1.602, 8.012, 2.266], [1.602, 1.602, 2.266], [4.807, 4.807, 2.266], [4.807, 8.012, 2.266], [4.807, 1.602, 2.266], [1.602, 6.409, 3.399], [1.602, 0.0, 3.399], [1.602, 3.205, 3.399], [4.807, 6.409, 3.399], [4.807, 0.0, 3.399], [4.807, 3.205, 3.399], [3.21, 3.216, 4.532], [3.218, 6.407, 4.533], [3.215, -0.004, 4.543], [-0.005, 3.216, 4.532], [-0.013, 6.407, 4.533], [-0.01, -0.004, 4.543], [3.217, 4.817, 5.677], [3.221, 7.99, 5.68], [3.216, 1.619, 5.653], [-0.013, 4.817, 5.676], [-0.017, 7.99, 5.681], [-0.011, 1.618, 5.653], [1.602, 1.618, 6.747], [1.602, 4.832, 6.779], [1.603, 7.977, 6.776], [4.807, 1.642, 6.813], [4.807, 4.804, 6.854], [4.807, 7.991, 6.869], [1.602, 9.6, 7.817], [1.603, 3.233, 7.854], [4.807, 0.05, 7.924], [1.602, 6.396, 7.973], [4.807, 3.22, 8.021], [4.807, 6.353, 8.06], [3.155, 0.043, 8.976], [0.05, 0.044, 8.976], [0.083, 3.218, 9.079], [3.121, 3.218, 9.08], [3.167, 6.38, 9.182], [0.038, 6.38, 9.183], [0.397, 1.596, 10.11], [2.809, 1.595, 10.11], [3.196, 8.101, 10.143], [0.01, 8.101, 10.143], [0.441, 4.7, 10.372], [2.765, 4.7, 10.372], [4.808, 8.393, 11.18], [1.603, 8.361, 11.206], [0.032, 4.354, 12.38], [3.174, 4.354, 12.38], [4.808, 1.953, 12.4], [4.808, 9.008, 12.712], [1.603, 9.009, 12.718], [1.603, 1.988, 12.671], [3.214, 6.894, 12.743], [6.401, 6.894, 12.743], [4.807, 4.747, 13.069], [1.603, 4.782, 13.204], [6.404, 9.541, 13.401], [3.21, 9.541, 13.4], [1.603, 5.878, 14.726], [4.807, 5.89, 14.718], [3.218, 1.094, 14.742], [6.397, 1.094, 14.742], [4.807, 8.528, 15.227], [1.603, 8.535, 15.218], [6.391, 3.735, 15.0], [3.224, 3.735, 15.0], [3.205, 6.398, 15.479], [6.409, 6.398, 15.479], [4.807, 1.65, 15.457], [1.603, 1.675, 15.463], [3.206, 7.546, 17.127], [6.409, 7.546, 17.127], [4.807, 2.784, 16.988], [1.603, 2.78, 17.002], [6.408, 0.611, 17.439], [3.206, 0.611, 17.439], [1.603, 5.438, 17.446], [4.807, 5.432, 17.452], [4.807, 8.088, 17.886], [1.603, 8.085, 17.883], [6.42, 3.307, 17.747], [3.194, 3.307, 17.747]]}}], "notes_on_the_results": {"notes": ["the search could add or remove atoms at the chemical potentials given, as if from a reservoir, and the interface energy includes what that gained; had the two crystals been their only source, with pure elements left over, the same cells would give 1.29 J/m², or less if those elements reacted in turn"]}, "run_times": ["structure search with the learned potential PET-MAD, 2 runs (160 to 176 atoms): 719 to 737 s each on 16 vCPUs (AMD EPYC, Intel Xeon).", "r²SCAN relaxation in our DFT code (176 atoms): 230 s on 16 vCPUs (AMD EPYC).", "r²SCAN single point in our DFT code (176 atoms): 503 s on 16 vCPUs (Intel Xeon)."]}